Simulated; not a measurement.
{"material": "amorphous CaO on InP", "family": "amorphous insulators on silicon, germanium and other cubic channels", "design": {"channel": "InP", "host": "Ca", "guest": null, "share": 0.3, "nitrogen": 0}, "what": "one periodic stack of amorphous CaO and InP(001), with two interfaces", "formula": "Ca77In48O89P40", "method": "A stack is periodic, with two abrupt interfaces on InP(001), and has no native oxide, interlayer, hydrogen or fixed charge. Both of the channel's faces end in In. The insulator has just enough extra anions to take the electrons of the faces' cut bonds. The insulator was melted and quenched between the faces by the learned potential PET-MAD, with every mass set to 25 u, under restraints that keep the channel whole, its back bonds free of anions, the anions apart and the film unpolarised. Then r²SCAN relaxed it for up to about eight steps at one k-point, with the channel's inner planes held, and lined up the two sides by the potentials at their atoms. The insulator's edges are medians over 6 cells of the glass alone, which PET-MAD quenched and r²SCAN relaxed. They are from PBE0 with 1/ε∞ of exact exchange, in one snapshot of PET-MAD's zero-point and 300 K vibrations. The channel's edges are HSE06's at r²SCAN's lattice, with the valence edge raised as spin–orbit coupling raises r²SCAN's. The code is our DFT code, but for the channel's lattice and spin–orbit shift and the glass's ε∞, which are VASP's.", "check_against_measurements": {"summary": "This method failed its check, against internal photoemission from one group on 12 channels and photoemission from seven groups on silicon. Between channels, a change in the insulator's conduction edge over the channel's valence edge was 0.68 eV off (root mean square), where 0.5 was allowed and predicting no change gives 0.70. A change of insulator was 0.69 eV off for electrons, against 0.64, and 0.87 for holes, against 0.92. Without silica, both were about twice as far off as predicting no change. Against internal photoemission, the conduction edges of insulators other than silica lay 0.5 eV too low on silicon, on average, and 0.5 eV too high on germanium. Barriers for holes were 0.7 eV too high on average, and Al₂O₃'s and HfO₂'s on silicon 0.9 to 2.3 eV too high. Nine of the alloy channels weren't compared, SiGe among them. The channel's gap, which the barrier for electrons subtracts, is unchecked, as are the density, the permittivity and the bonds.", "properties": {}}, "caveats": ["The potential feels no long-range field, and it sets where the ions near the interface end up, and so the interface's dipole. Melting eight pairs again in r²SCAN moved their mean barriers by up to 0.7 eV, and the standard errors leave that out.", "A stack has a gap if r²SCAN gives it over 0.3 eV at its one k-point. The others are averaged in, and the mean is unsound if they are the majority.", "By our own rule, a cell is partly crystallised if its cations' strongest Bragg peak is over half a perfect crystal's. Glassy ones have 0.15 to 0.4 of it, and some lie between.", "The hybrid's gaps of these glasses can miss those of real films by about 2 eV either way. Silica's is 9.9 eV against a measured 8.9 (Afanas'ev and Stesmans, 2000)."], "this_stack": {"electron_barrier_ev": 2.116, "hole_barrier_ev": 1.323, "r2scan_gap_at_one_k_point_ev": 1.546}, "mean_of_all_stacks": {"electron_barrier_ev": 1.958, "hole_barrier_ev": 1.481, "percent_with_a_gap": 100.0}, "partly_crystallised": false, "strongest_bragg_peak_of_the_cations": 0.322, "mean_atom_of_the_channel_faces": {"bonds_to_insulator_anions": 2.125, "bonds_to_insulator_cations": 0.25, "bonds_along_the_face": 0.0, "share_with_under_four_bonds": 0.0}, "largest_force_left_ev_angstrom": 0.125, "quench_ps": 13.8, "structure_from_learned_potential": {"lattice_angstrom": [[11.81, 0.0, 0.0], [0.0, 11.81, 0.0], [0.0, 0.0, 39.191]], "sites_fractional": [["In", 0.055, 0.0395, 0.3788], ["In", 0.2593, 0.268, 0.3741], ["In", 0.9529, 0.486, 0.3797], ["In", 0.2935, 0.7754, 0.3729], ["In", 0.5076, 0.0311, 0.3852], ["In", 0.7367, 0.2584, 0.3854], ["In", 0.5622, 0.5041, 0.3796], ["In", 0.7339, 0.7404, 0.3698], ["P", 0.1138, 0.3849, 0.3415], ["P", 0.3844, 0.1364, 0.3403], ["P", 0.1363, 0.8797, 0.3407], ["P", 0.3946, 0.6144, 0.3428], ["P", 0.6421, 0.3693, 0.3357], ["P", 0.8835, 0.1272, 0.3456], ["P", 0.6186, 0.8915, 0.341], ["P", 0.8727, 0.6225, 0.3366], ["In", 0.9994, 0.2505, 0.303], ["In", 0.2574, 0.0072, 0.3014], ["In", 0.0053, 0.7548, 0.3016], ["In", 0.2522, 0.5037, 0.3036], ["In", 0.5043, 0.2547, 0.3002], ["In", 0.7565, 0.0049, 0.3038], ["In", 0.5035, 0.753, 0.3026], ["In", 0.7528, 0.5009, 0.2982], ["P", 0.125, 0.125, 0.2637], ["P", 0.375, 0.375, 0.2637], ["P", 0.125, 0.625, 0.2637], ["P", 0.375, 0.875, 0.2637], ["P", 0.625, 0.125, 0.2637], ["P", 0.875, 0.375, 0.2637], ["P", 0.625, 0.625, 0.2637], ["P", 0.875, 0.875, 0.2637], ["In", 0.0, 0.0, 0.226], ["In", 0.25, 0.25, 0.226], ["In", 0.0, 0.5, 0.226], ["In", 0.25, 0.75, 0.226], ["In", 0.5, 0.0, 0.226], ["In", 0.75, 0.25, 0.226], ["In", 0.5, 0.5, 0.226], ["In", 0.75, 0.75, 0.226], ["P", 0.125, 0.375, 0.1883], ["P", 0.375, 0.125, 0.1883], ["P", 0.125, 0.875, 0.1883], ["P", 0.375, 0.625, 0.1883], ["P", 0.625, 0.375, 0.1883], ["P", 0.875, 0.125, 0.1883], ["P", 0.625, 0.875, 0.1883], ["P", 0.875, 0.625, 0.1883], ["In", 0.0, 0.25, 0.1507], ["In", 0.25, 0.0, 0.1507], ["In", 0.0, 0.75, 0.1507], ["In", 0.25, 0.5, 0.1507], ["In", 0.5, 0.25, 0.1507], ["In", 0.75, 0.0, 0.1507], ["In", 0.5, 0.75, 0.1507], ["In", 0.75, 0.5, 0.1507], ["P", 0.125, 0.125, 0.113], ["P", 0.375, 0.375, 0.113], ["P", 0.125, 0.625, 0.113], ["P", 0.375, 0.875, 0.113], ["P", 0.625, 0.125, 0.113], ["P", 0.875, 0.375, 0.113], ["P", 0.625, 0.625, 0.113], ["P", 0.875, 0.875, 0.113], ["In", 0.0042, 0.9943, 0.0757], ["In", 0.2488, 0.2539, 0.076], ["In", 0.005, 0.4959, 0.0765], ["In", 0.2545, 0.7472, 0.0729], ["In", 0.4999, 0.0011, 0.075], ["In", 0.7504, 0.2516, 0.076], ["In", 0.5003, 0.5059, 0.0726], ["In", 0.7543, 0.7434, 0.0748], ["P", 0.129, 0.3771, 0.0367], ["P", 0.3833, 0.1438, 0.0383], ["P", 0.1279, 0.877, 0.0348], ["P", 0.3805, 0.6308, 0.0297], ["P", 0.6429, 0.388, 0.0372], ["P", 0.8791, 0.1227, 0.0398], ["P", 0.6196, 0.8631, 0.0373], ["P", 0.8898, 0.6202, 0.0376], ["In", 0.0058, 0.247, 0.0013], ["In", 0.2525, 0.0234, 0.0034], ["In", 0.0307, 0.7161, 0.9984], ["In", 0.2472, 0.4967, 0.9949], ["In", 0.5302, 0.2515, 0.0017], ["In", 0.7351, 0.0069, 0.007], ["In", 0.4722, 0.7995, 0.9913], ["In", 0.8002, 0.4778, 0.9968], ["Ca", 0.6214, 0.2415, 0.528], ["O", 0.0281, 0.2971, 0.5681], ["Ca", 0.3868, 0.1365, 0.8583], ["Ca", 0.3679, 0.7662, 0.8364], ["O", 0.7886, 0.9443, 0.4684], ["O", 0.673, 0.857, 0.6183], ["Ca", 0.8424, 0.9323, 0.5976], ["Ca", 0.3412, 0.6653, 0.5858], ["Ca", 0.974, 0.5751, 0.4757], ["Ca", 0.4569, 0.2847, 0.4383], ["Ca", 0.6762, 0.4804, 0.7305], ["Ca", 0.5004, 0.027, 0.9382], ["Ca", 0.0455, 0.2915, 0.6277], ["Ca", 0.9451, 0.1922, 0.8163], ["Ca", 0.7282, 0.7282, 0.451], ["O", 0.5889, 0.0542, 0.5184], ["O", 0.0176, 0.6063, 0.8883], ["Ca", 0.1246, 0.5057, 0.567], ["Ca", 0.3365, 0.8, 0.6842], ["Ca", 0.9197, 0.5186, 0.6476], ["O", 0.6283, 0.141, 0.6643], ["O", 0.0202, 0.9647, 0.4261], ["Ca", 0.5427, 0.4895, 0.8526], ["O", 0.677, 0.1002, 0.9012], ["O", 0.3907, 0.8974, 0.399], ["O", 0.218, 0.0386, 0.5516], ["O", 0.7617, 0.7403, 0.5457], ["O", 0.7726, 0.2674, 0.8168], ["Ca", 0.0084, 0.7914, 0.902], ["Ca", 0.8283, 0.2827, 0.5791], ["O", 0.1478, 0.623, 0.9728], ["Ca", 0.7313, 0.9151, 0.5223], ["Ca", 0.5046, 0.9543, 0.7952], ["Ca", 0.4736, 0.8871, 0.6151], ["O", 0.7177, 0.4485, 0.8771], ["Ca", 0.894, 0.9878, 0.7261], ["O", 0.008, 0.8463, 0.6126], ["O", 0.6845, 0.8956, 0.8125], ["Ca", 0.4035, 0.9844, 0.5364], ["O", 0.8058, 0.8097, 0.8928], ["O", 0.233, 0.7251, 0.42], ["Ca", 0.5908, 0.3002, 0.7921], ["O", 0.4969, 0.775, 0.7749], ["Ca", 0.1066, 0.698, 0.6385], ["O", 0.3735, 0.1464, 0.9168], ["Ca", 0.0771, 0.3206, 0.4292], ["Ca", 0.6206, 0.8747, 0.8659], ["Ca", 0.9652, 0.7423, 0.5485], ["Ca", 0.7101, 0.3991, 0.4635], ["Ca", 0.8251, 0.7604, 0.6588], ["O", 0.3969, 0.3153, 0.6222], ["O", 0.8122, 0.0042, 0.9592], ["Ca", 0.3503, 0.6811, 0.752], ["Ca", 0.2864, 0.1707, 0.5921], ["Ca", 0.1289, 0.8251, 0.7746], ["Ca", 0.732, 0.1898, 0.9497], ["O", 0.1609, 0.1536, 0.4041], ["O", 0.6176, 0.498, 0.7925], ["Ca", 0.4156, 0.4772, 0.5096], ["O", 0.3285, 0.8971, 0.4826], ["Ca", 0.9023, 0.6601, 0.7325], ["Ca", 0.8298, 0.6095, 0.8763], ["Ca", 0.9714, 0.9364, 0.4841], ["O", 0.8682, 0.4735, 0.748], ["O", 0.4929, 0.5821, 0.6194], ["O", 0.2473, 0.8273, 0.7324], ["O", 0.7536, 0.5874, 0.9584], ["O", 0.4477, 0.8066, 0.5626], ["O", 0.6687, 0.1023, 0.4058], ["Ca", 0.8784, 0.8371, 0.816], ["Ca", 0.5686, 0.6521, 0.6713], ["Ca", 0.6158, 0.8254, 0.7321], ["Ca", 0.996, 0.9764, 0.966], ["O", 0.0406, 0.5618, 0.4186], ["Ca", 0.5344, 0.1888, 0.6185], ["O", 0.9434, 0.8303, 0.7598], ["Ca", 0.4747, 0.4367, 0.5828], ["O", 0.6087, 0.3699, 0.4135], ["Ca", 0.9781, 0.3624, 0.5176], ["Ca", 0.1719, 0.561, 0.9187], ["Ca", 0.0244, 0.0222, 0.6523], ["O", 0.9029, 0.0364, 0.8419], ["O", 0.5304, 0.3389, 0.4875], ["Ca", 0.5906, 0.0091, 0.464], ["O", 0.4438, 0.0979, 0.4327], ["O", 0.0368, 0.7578, 0.4812], ["O", 0.5741, 0.313, 0.9535], ["O", 0.2874, 0.367, 0.4175], ["Ca", 0.6454, 0.4713, 0.9293], ["O", 0.7578, 0.6037, 0.6289], ["O", 0.314, 0.4911, 0.5576], ["O", 0.519, 0.8475, 0.6806], ["Ca", 0.7396, 0.0725, 0.7874], ["O", 0.4815, 0.5068, 0.9072], ["Ca", 0.1852, 0.1382, 0.9182], ["O", 0.3564, 0.6285, 0.4812], ["O", 0.1637, 0.7183, 0.5595], ["Ca", 0.5944, 0.1538, 0.7214], ["O", 0.628, 0.6458, 0.4027], ["Ca", 0.7602, 0.7776, 0.9488], ["O", 0.0881, 0.5075, 0.6229], ["O", 0.4428, 0.9461, 0.8487], ["Ca", 0.6447, 0.6902, 0.5897], ["O", 0.5542, 0.8066, 0.9438], ["O", 0.2811, 0.7958, 0.6284], ["O", 0.6341, 0.3111, 0.5848], ["O", 0.1315, 0.1206, 0.618], ["Ca", 0.4058, 0.4637, 0.6627], ["Ca", 0.4162, 0.7724, 0.4452], ["O", 0.9126, 0.1292, 0.7659], ["O", 0.9604, 0.5469, 0.5349], ["O", 0.5645, 0.5566, 0.541], ["O", 0.0938, 0.4166, 0.4753], ["O", 0.6064, 0.1021, 0.9845], ["O", 0.8506, 0.3491, 0.6335], ["O", 0.8782, 0.35, 0.4083], ["O", 0.8695, 0.3264, 0.9754], ["Ca", 0.6371, 0.6906, 0.8054], ["O", 0.2712, 0.6785, 0.8822], ["Ca", 0.8127, 0.1724, 0.6544], ["O", 0.7025, 0.9944, 0.7303], ["Ca", 0.4441, 0.684, 0.9075], ["Ca", 0.8833, 0.2804, 0.7324], ["O", 0.4328, 0.053, 0.5939], ["O", 0.3691, 0.9326, 0.9748], ["Ca", 0.8019, 0.4652, 0.8026], ["Ca", 0.1818, 0.8904, 0.5875], ["Ca", 0.0375, 0.0998, 0.566], ["O", 0.5794, 0.8163, 0.4732], ["O", 0.7897, 0.3323, 0.5179], ["O", 0.1209, 0.1244, 0.9779], ["O", 0.6936, 0.2931, 0.7402], ["Ca", 0.6811, 0.2577, 0.8665], ["O", 0.2425, 0.6896, 0.799], ["Ca", 0.5132, 0.7191, 0.5169], ["Ca", 0.0852, 0.0, 0.8552], ["O", 0.1934, 0.1491, 0.8612], ["O", 0.5836, 0.4589, 0.6812], ["O", 0.8814, 0.1153, 0.6035], ["O", 0.973, 0.6691, 0.6784], ["O", 0.8226, 0.6469, 0.8208], ["Ca", 0.8405, 0.0024, 0.8955], ["O", 0.9546, 0.7948, 0.9583], ["O", 0.8426, 0.793, 0.4078], ["Ca", 0.1286, 0.6518, 0.8424], ["O", 0.9657, 0.176, 0.6855], ["Ca", 0.6745, 0.4328, 0.6334], ["O", 0.262, 0.415, 0.949], ["Ca", 0.4112, 0.3375, 0.922], ["Ca", 0.2805, 0.0049, 0.4378], ["Ca", 0.2193, 0.7548, 0.5032], ["O", 0.7219, 0.6872, 0.7104], ["Ca", 0.6652, 0.9605, 0.6688], ["O", 0.5065, 0.2965, 0.8491], ["Ca", 0.7602, 0.5477, 0.5306], ["O", 0.7831, 0.5655, 0.4745], ["O", 0.8547, 0.9516, 0.6676], ["Ca", 0.8233, 0.9791, 0.4148], ["O", 0.061, 0.8244, 0.838], ["O", 0.5395, 0.6988, 0.8562], ["Ca", 0.0392, 0.7642, 0.4199], ["O", 0.5494, 0.1239, 0.7782], ["O", 0.04, 0.9899, 0.9111], ["O", 0.9211, 0.9456, 0.5404], ["Ca", 0.2276, 0.5414, 0.4392], ["O", 0.3901, 0.6218, 0.6965]]}, "structure_after_r2scan": {"lattice_angstrom": [[11.81, 0.0, 0.0], [0.0, 11.81, 0.0], [0.0, 0.0, 39.191]], "sites_fractional": [["In", 0.0361, 0.0323, 0.3793], ["In", 0.2399, 0.2632, 0.3748], ["In", 0.9419, 0.4807, 0.3788], ["In", 0.2834, 0.7744, 0.3729], ["In", 0.4913, 0.0295, 0.3871], ["In", 0.7194, 0.2571, 0.3856], ["In", 0.55, 0.4993, 0.3795], ["In", 0.7244, 0.7383, 0.3703], ["P", 0.1053, 0.3851, 0.3405], ["P", 0.376, 0.1382, 0.3413], ["P", 0.1299, 0.8813, 0.3401], ["P", 0.388, 0.6134, 0.343], ["P", 0.636, 0.3701, 0.3354], ["P", 0.8728, 0.1264, 0.3451], ["P", 0.6092, 0.8907, 0.3416], ["P", 0.8674, 0.625, 0.3368], ["In", 0.9943, 0.2455, 0.3033], ["In", 0.2551, 0.0062, 0.3019], ["In", 0.0033, 0.7534, 0.3019], ["In", 0.249, 0.5011, 0.3038], ["In", 0.5003, 0.2514, 0.3007], ["In", 0.7519, 0.0005, 0.3044], ["In", 0.5008, 0.7503, 0.3031], ["In", 0.7512, 0.4996, 0.2986], ["P", 0.125, 0.125, 0.2637], ["P", 0.375, 0.375, 0.2637], ["P", 0.125, 0.625, 0.2637], ["P", 0.375, 0.875, 0.2637], ["P", 0.625, 0.125, 0.2637], ["P", 0.875, 0.375, 0.2637], ["P", 0.625, 0.625, 0.2637], ["P", 0.875, 0.875, 0.2637], ["In", 0.0, 0.0, 0.226], ["In", 0.25, 0.25, 0.226], ["In", 0.0, 0.5, 0.226], ["In", 0.25, 0.75, 0.226], ["In", 0.5, 0.0, 0.226], ["In", 0.75, 0.25, 0.226], ["In", 0.5, 0.5, 0.226], ["In", 0.75, 0.75, 0.226], ["P", 0.125, 0.375, 0.1883], ["P", 0.375, 0.125, 0.1883], ["P", 0.125, 0.875, 0.1883], ["P", 0.375, 0.625, 0.1883], ["P", 0.625, 0.375, 0.1883], ["P", 0.875, 0.125, 0.1883], ["P", 0.625, 0.875, 0.1883], ["P", 0.875, 0.625, 0.1883], ["In", 0.0, 0.25, 0.1507], ["In", 0.25, 0.0, 0.1507], ["In", 0.0, 0.75, 0.1507], ["In", 0.25, 0.5, 0.1507], ["In", 0.5, 0.25, 0.1507], ["In", 0.75, 0.0, 0.1507], ["In", 0.5, 0.75, 0.1507], ["In", 0.75, 0.5, 0.1507], ["P", 0.125, 0.125, 0.113], ["P", 0.375, 0.375, 0.113], ["P", 0.125, 0.625, 0.113], ["P", 0.375, 0.875, 0.113], ["P", 0.625, 0.125, 0.113], ["P", 0.875, 0.375, 0.113], ["P", 0.625, 0.625, 0.113], ["P", 0.875, 0.875, 0.113], ["In", 0.0022, 0.9953, 0.0758], ["In", 0.2459, 0.2549, 0.0765], ["In", 0.0021, 0.4976, 0.0764], ["In", 0.2532, 0.7455, 0.0725], ["In", 0.4976, 0.0013, 0.0748], ["In", 0.748, 0.254, 0.0757], ["In", 0.4991, 0.5065, 0.0721], ["In", 0.7525, 0.7437, 0.0746], ["P", 0.1223, 0.374, 0.0373], ["P", 0.373, 0.1392, 0.0386], ["P", 0.1226, 0.8733, 0.0353], ["P", 0.3725, 0.624, 0.0282], ["P", 0.6392, 0.3881, 0.0359], ["P", 0.8731, 0.1209, 0.0401], ["P", 0.6111, 0.8577, 0.0372], ["P", 0.8821, 0.616, 0.0369], ["In", 0.9994, 0.2446, 0.0015], ["In", 0.2406, 0.0214, 0.0027], ["In", 0.0236, 0.7151, 0.9988], ["In", 0.2323, 0.489, 0.993], ["In", 0.5142, 0.2524, 0.0034], ["In", 0.7228, 0.0078, 0.0086], ["In", 0.4599, 0.7961, 0.9914], ["In", 0.7964, 0.4758, 0.994], ["Ca", 0.5759, 0.2373, 0.531], ["O", 0.9806, 0.2828, 0.5697], ["Ca", 0.3465, 0.1262, 0.8601], ["Ca", 0.3196, 0.7565, 0.8381], ["O", 0.763, 0.9478, 0.4723], ["O", 0.6322, 0.8352, 0.6263], ["Ca", 0.8017, 0.9156, 0.6074], ["Ca", 0.3054, 0.661, 0.5873], ["Ca", 0.9415, 0.5659, 0.4766], ["Ca", 0.429, 0.2836, 0.4397], ["Ca", 0.6227, 0.4728, 0.7358], ["Ca", 0.4811, 0.0372, 0.9398], ["Ca", 0.011, 0.3009, 0.6253], ["Ca", 0.8967, 0.1888, 0.8217], ["Ca", 0.6996, 0.723, 0.4517], ["O", 0.5544, 0.0468, 0.5221], ["O", 0.9786, 0.5929, 0.8909], ["Ca", 0.0896, 0.5089, 0.567], ["Ca", 0.29, 0.7912, 0.6866], ["Ca", 0.8773, 0.5065, 0.6507], ["O", 0.5958, 0.1343, 0.6695], ["O", 0.9977, 0.9627, 0.427], ["Ca", 0.4948, 0.4891, 0.8588], ["O", 0.6439, 0.0977, 0.9063], ["O", 0.376, 0.8946, 0.4009], ["O", 0.1799, 0.0272, 0.5605], ["O", 0.7108, 0.7453, 0.5477], ["O", 0.7238, 0.2632, 0.8242], ["Ca", 0.9827, 0.7816, 0.9033], ["Ca", 0.7807, 0.2733, 0.5815], ["O", 0.1369, 0.6201, 0.972], ["Ca", 0.7187, 0.9328, 0.5282], ["Ca", 0.4636, 0.9424, 0.8006], ["Ca", 0.4346, 0.8768, 0.6198], ["O", 0.6639, 0.4474, 0.8849], ["Ca", 0.8426, 0.9839, 0.7322], ["O", 0.9563, 0.8029, 0.6118], ["O", 0.6395, 0.8838, 0.819], ["Ca", 0.3637, 0.9775, 0.5421], ["O", 0.7756, 0.8023, 0.896], ["O", 0.2105, 0.7208, 0.4174], ["Ca", 0.5425, 0.2934, 0.7986], ["O", 0.4458, 0.765, 0.7796], ["Ca", 0.0635, 0.6816, 0.6436], ["O", 0.3398, 0.1374, 0.9183], ["Ca", 0.0511, 0.31, 0.4305], ["Ca", 0.576, 0.8577, 0.8726], ["Ca", 0.9252, 0.7351, 0.5543], ["Ca", 0.6699, 0.3964, 0.4672], ["Ca", 0.7812, 0.7451, 0.6636], ["O", 0.3507, 0.3056, 0.6264], ["O", 0.7932, 0.0031, 0.9601], ["Ca", 0.3009, 0.672, 0.7544], ["Ca", 0.2432, 0.1502, 0.6013], ["Ca", 0.079, 0.8137, 0.7768], ["Ca", 0.7146, 0.1919, 0.952], ["O", 0.1443, 0.1456, 0.4039], ["O", 0.5675, 0.4909, 0.7987], ["Ca", 0.3861, 0.4876, 0.512], ["O", 0.2901, 0.8984, 0.4844], ["Ca", 0.8526, 0.6498, 0.7369], ["Ca", 0.7893, 0.5979, 0.8839], ["Ca", 0.9503, 0.9237, 0.4855], ["O", 0.8145, 0.4667, 0.7534], ["O", 0.4491, 0.5741, 0.6228], ["O", 0.1936, 0.8161, 0.7336], ["O", 0.7389, 0.5813, 0.9563], ["O", 0.4127, 0.8028, 0.5663], ["O", 0.6542, 0.1005, 0.4043], ["Ca", 0.833, 0.8244, 0.8217], ["Ca", 0.5246, 0.6448, 0.6744], ["Ca", 0.5622, 0.8145, 0.7358], ["Ca", 0.9755, 0.9721, 0.967], ["O", 0.0159, 0.5573, 0.4197], ["Ca", 0.4956, 0.1819, 0.6238], ["O", 0.8937, 0.821, 0.7641], ["Ca", 0.4297, 0.4275, 0.5865], ["O", 0.5861, 0.3644, 0.4143], ["Ca", 0.9334, 0.3535, 0.5201], ["Ca", 0.1356, 0.5434, 0.919], ["Ca", 0.9996, 0.0222, 0.6674], ["O", 0.8617, 0.028, 0.8446], ["O", 0.4942, 0.3417, 0.4895], ["Ca", 0.5605, 0.9978, 0.468], ["O", 0.4262, 0.0955, 0.4344], ["O", 0.011, 0.7468, 0.4793], ["O", 0.5425, 0.3061, 0.9535], ["O", 0.2607, 0.3608, 0.4188], ["Ca", 0.5924, 0.4827, 0.9365], ["O", 0.7158, 0.5874, 0.6332], ["O", 0.2776, 0.4889, 0.5589], ["O", 0.4711, 0.8421, 0.6843], ["Ca", 0.6935, 0.0622, 0.7964], ["O", 0.4266, 0.5104, 0.9137], ["Ca", 0.1524, 0.1351, 0.919], ["O", 0.3086, 0.6199, 0.48], ["O", 0.1273, 0.7073, 0.5597], ["Ca", 0.5502, 0.1434, 0.7272], ["O", 0.6219, 0.6378, 0.4016], ["Ca", 0.7388, 0.7737, 0.9517], ["O", 0.0454, 0.4984, 0.6238], ["O", 0.3993, 0.9341, 0.8534], ["Ca", 0.6051, 0.6753, 0.5951], ["O", 0.5339, 0.794, 0.9431], ["O", 0.234, 0.7849, 0.631], ["O", 0.5877, 0.3048, 0.5884], ["O", 0.0754, 0.1175, 0.626], ["Ca", 0.3616, 0.457, 0.6661], ["Ca", 0.3794, 0.7688, 0.4498], ["O", 0.8564, 0.1242, 0.7722], ["O", 0.9211, 0.5409, 0.5366], ["O", 0.5309, 0.5577, 0.5453], ["O", 0.044, 0.3985, 0.4771], ["O", 0.594, 0.1042, 0.9874], ["O", 0.8151, 0.3344, 0.6364], ["O", 0.8662, 0.3428, 0.4052], ["O", 0.8636, 0.3214, 0.975], ["Ca", 0.5902, 0.683, 0.8103], ["O", 0.2218, 0.6718, 0.8834], ["Ca", 0.7801, 0.1552, 0.6559], ["O", 0.6518, 0.982, 0.7351], ["Ca", 0.3903, 0.6878, 0.911], ["Ca", 0.8267, 0.2725, 0.7382], ["O", 0.3983, 0.0449, 0.5998], ["O", 0.3575, 0.9287, 0.9752], ["Ca", 0.7525, 0.459, 0.8081], ["Ca", 0.1291, 0.8703, 0.59], ["Ca", 0.9926, 0.0882, 0.5711], ["O", 0.5476, 0.8073, 0.4729], ["O", 0.7432, 0.3296, 0.5208], ["O", 0.1053, 0.1164, 0.9783], ["O", 0.6378, 0.2881, 0.7469], ["Ca", 0.6329, 0.2595, 0.8742], ["O", 0.1929, 0.6787, 0.8006], ["Ca", 0.5229, 0.7349, 0.5248], ["Ca", 0.0468, 0.9931, 0.8561], ["O", 0.1554, 0.1429, 0.8624], ["O", 0.5383, 0.4513, 0.685], ["O", 0.8171, 0.1001, 0.6003], ["O", 0.9285, 0.651, 0.6834], ["O", 0.7743, 0.6367, 0.8274], ["Ca", 0.8057, 0.9945, 0.8984], ["O", 0.9352, 0.7903, 0.9605], ["O", 0.8215, 0.793, 0.4105], ["Ca", 0.0802, 0.6389, 0.8436], ["O", 0.9103, 0.1513, 0.697], ["Ca", 0.6335, 0.4174, 0.6386], ["O", 0.2205, 0.393, 0.9493], ["Ca", 0.3766, 0.3268, 0.921], ["Ca", 0.2588, 0.0052, 0.4379], ["Ca", 0.1862, 0.7477, 0.5052], ["O", 0.6739, 0.681, 0.7138], ["Ca", 0.6247, 0.9509, 0.6743], ["O", 0.4557, 0.2954, 0.858], ["Ca", 0.7246, 0.542, 0.533], ["O", 0.7476, 0.5617, 0.4772], ["O", 0.82, 0.9431, 0.6683], ["Ca", 0.8017, 0.9781, 0.4182], ["O", 0.0193, 0.8146, 0.841], ["O", 0.4887, 0.6903, 0.8602], ["Ca", 0.0174, 0.7586, 0.4204], ["O", 0.5037, 0.1154, 0.7857], ["O", 0.009, 0.984, 0.9119], ["O", 0.9066, 0.9313, 0.542], ["Ca", 0.2015, 0.5396, 0.4377], ["O", 0.3456, 0.6145, 0.6997]]}, "definitions": "The barrier for holes is the channel's valence edge less the insulator's, and that for electrons is the insulator's conduction edge less the channel's. By our own rule, the glass's valence edge passes over one filled level for every 20 anions, which in oxides usually puts it 0.2 to 0.7 eV under the highest, and with nitrogen can put it further. Its conduction edge passes over up to as many empty levels that are spread over fewer than ten atoms.", "run_times": ["r²SCAN and HSE06 on the channel's crystal in our DFT code (8 atoms): 28 s on 16 vCPUs (AMD EPYC).", "melt, quench and vibrations of the glass with PET-MAD, 6 runs (112 atoms): 1,870 to 2,284 s each on 4 vCPUs (AMD EPYC).", "r²SCAN relaxation of the glass in our DFT code, 6 runs (112 atoms): 133 to 741 s each on 16 vCPUs (AMD EPYC).", "levels of the glass in our DFT code, once with HSE06 and twice with dielectric-dependent PBE0, 6 runs (112 atoms): 326 to 710 s each on 16 vCPUs (AMD EPYC, Intel Xeon).", "melt and quench of the insulator on the channel with PET-MAD, 10 runs (254 atoms): 542 to 1,240 s each on 16 vCPUs (AMD EPYC, Intel Xeon).", "r²SCAN relaxation of the stack in our DFT code, 10 runs (254 atoms): 349 to 692 s each on 16 vCPUs (AMD EPYC, Intel Xeon)."]}